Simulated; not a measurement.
{"formula": "Y6Mg5Bi", "space_group": "Immm", "property": "orbital make-up of the electronic states", "method": {"name": "r²SCAN, with Löwdin's projections of the states", "program": "our DFT code", "known_error": "In our tests on 61 crystals, our DFT code and VASP agreed within 0.05 eV on a centre and 1 point on a share nine times in ten, but another choice of orbitals often changes a share by 10 to 60% of itself, and typically moves a centre by 0.1 eV, or by 0.3 for an early metal's d and 0.7 for a metal's p."}, "notes": ["Our DFT code projects the states on free atoms' orbitals, made orthogonal by Löwdin's method, and our own script averages over energy, so counts and shares are approximate.", "A shell's centre is the mean energy of the middle 80% of its filled states, over all its element's atoms, and its marks are the means around their 10% and 90% points. Its count includes its share of the bonds, so a formally empty shell has one too.", "Energies are from the Fermi level, and states are counted down to −17 eV. A shell may have gaps between its marks, so its centre is a mean and needn't be a level. Weight in a distant band can pull a mark far out, and the centre too.", "Densities of states are of both spins, and are converged to about 5%, except beside narrow peaks and in dips. Those at the Fermi level are averaged over about 0.1 eV, so beside a steep edge they take in its tail.", "The rest of the states lies in shells that aren't named, such as most elements' outer s, or in no orbital, as between the atoms. Most metals' empty p shells aren't projected on, so their neighbours' counts and shares take in part of that weight.", "The d shell of Y is wide enough to take in part of the neighbours' states, so its weight in the filled states and at the Fermi level can be too high.", "These states are calculated without spin–orbit coupling, which would split Bi 6p."], "structure": {"cell": {"a": 5.404, "b": 7.518, "c": 16.225}, "sites": [["Y", "4g", 0, 0.2474, 0], ["Y", "8l", 0, 0.2513, 0.3323], ["Mg", "2b", 0, 0.5, 0.5], ["Mg", "4i", 0, 0, 0.1662], ["Mg", "4j", 0.5, 0, 0.3267], ["Bi", "2c", 0.5, 0.5, 0]], "relaxed_in": "r²SCAN", "starting_structure": "a calculated one from the Alexandria database"}, "values": {"filled_shells": {"Y 4d": {"electrons_per_atom": 2.4, "centre_eV": -1.26, "lower_mark_eV": -3.3, "upper_mark_eV": -0.2}, "Bi 6s": {"electrons_per_atom": 1.6, "centre_eV": -11.51, "lower_mark_eV": -11.6, "upper_mark_eV": -10.2}, "Bi 6p": {"electrons_per_atom": 3.9, "centre_eV": -3.17, "lower_mark_eV": -4.5, "upper_mark_eV": -1.4}}, "states_at_the_fermi_level_per_eV_per_atom": 0.69, "mean_states_per_eV_per_atom_in_ranges_from_the_fermi_level": {"−1.5 to 0 eV": 0.74, "−0.3 to 0 eV": 0.9, "0 to 0.3 eV": 0.6, "0 to 1.5 eV": 0.86}, "shares_at_the_fermi_level_percent": {"Y 4d": 82, "Bi 6p": 1, "the rest": 17}, "states_at_the_fermi_level_per_eV_per_atom_of_its_element": {"Y 4d": 1.13, "Bi 6s": 0.003, "Bi 6p": 0.082}}, "ground_state": {"method": "r²SCAN", "program": "our DFT code", "energy_above_hull_meV_per_atom": 36, "magnetic_order": "none"}, "notes_on_the_results": {"notes": ["Within 1.5 eV of the Fermi level the density of states, per eV and atom and averaged over about 0.1 eV, is highest (1.11) at +1.40 eV. Within 1.5 eV of the Fermi level it is lowest (0.55) at −1.25 eV."]}, "run_times": {"this_property": ["Our DFT code, r²SCAN single point with density of states (12 atoms, 7×7×7 k-mesh, 13×13×13 k-mesh for the density of states): 50 s on 16 vCPUs (AMD EPYC)."]}}